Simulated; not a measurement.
{"step": "MoHCl4* + H* → MoCl4* + H2*", "face": "Mo(110)", "about": "Part of a network of reactions for the thermal atomic layer deposition of Mo on itself. The slab was cut from the crystal at rev-vdW-DF2's lattice (a = 3.149 Å), and is 6.7 Å thick, with its lowest 50% of atoms held. In rev-vdW-DF2's tests of this slab with Cl, CO and an adatom, a finer k-mesh than the energies' moved an energy of adsorption by up to 0.03 eV (1.5%), a wider cell (where the site was the same) by 0.02 eV (0.8%), and more held layers by 0.02 eV (0.9%), where the percentages are of those energies' mean size. ", "method": "Plane-wave PAW DFT in our DFT code. rev-vdW-DF2 made the structures and vibrations, from starts that learned potentials proposed, and r²SCAN+rVV10, optB88-vdW and RPBE are single points on those structures. optB88-vdW is close kin to rev-vdW-DF2, so their agreement shows little, and RPBE has no dispersion, so it binds large fragments too weakly. A star marks what is adsorbed. Each fragment is alone in its cell on a clean face, where a film that grows is crowded and rough. Energies are electronic, with no zero-point energy unless they say so. The slab is Mo64, with its lowest 32 atoms held, in a cell of 1.12 nm² by 25 Å, with a dipole correction. Its k-mesh is 2×2 shifted for structures and 3×3 for energies, which are extrapolated from a Gaussian smearing of 0.2 eV. Each energy had a search for lower electronic states. rev-vdW-DF2's also tested for a magnet, and the other methods have spin only where it found one. Reactants and products are each at their lowest found, and apart, from runs that aren't among those timed here. For a metal complex that any cycle doses, a whole silane, H2, O2, O3 and N2O, that is only among the forms in which it lands from the gas.", "search": "The learned potential PET-MAD began 36 scans and 80 guesses with the bonds half made, and refined the lowest.", "known_errors": ["Against 9 binding energies of H, O and small molecules on Ru, Rh and Ir, derived from measurements, the mean absolute error was 0.33 eV (29% of the mean size) in rev-vdW-DF2, 0.49 (43%) in r²SCAN+rVV10, 0.33 (29%) in optB88-vdW and 0.29 (25%) in RPBE. In rev-vdW-DF2, all of them were too strong. RPBE's error is mostly that of NH₃ and two alkanes, which it binds too weakly or not at all. In rev-vdW-DF2, 7 differences between them of over 0.2 eV (0.61 on average) were 25% off, and 100% had the right sign. So rev-vdW-DF2 missed our pass mark (0.2 eV and 25%, with differences under 50% off and 85% right in sign). Trends between faces are barely tested. No measured case had a halogen, a precursor or a large ligand, or was on Mo or a compound.", "In all 26 whole reactions that were checked against tabulated enthalpies (of metal halides, carbonyls and RuO₄), all four methods put the way from the gaseous precursor to the film too far uphill, by a mean 1.6 to 1.9 eV a molecule (47% to 57% of the mean size). Their spread doesn't show this error, and how it's shared among the steps is unknown.", "A random 162 steps were searched again on PET-MAD alone, about three times as hard and from another seed. In rev-vdW-DF2 its top was over 0.1 eV lower (about 14% of a typical barrier) in 24, and that much higher in 11. Only 10 of the lower ones were converged saddles that lead to the products, and those were at most 0.5 eV lower.", "As a test of the program alone, VASP made r²SCAN+rVV10 single points on the same structures for 1099 steps of smaller fragments without spin. Its barriers differed from our DFT code's by a mean 0.004 eV (0.6% of their mean size), and by at most 0.03."], "outcome": "Its barrier is unknown, which doesn't show that the step is slow. The search with the potential found no path from these reactants to these products.", "reaction_energy_eV": {"rev-vdW-DF2": -0.1, "r²SCAN+rVV10": -0.03, "optB88-vdW": -0.14, "RPBE": -0.27, "range": "0.24 eV, 178% of their mean size (0.11 eV without RPBE)", "signs": "too near zero to tell"}, "run_times": ["a search for a fragment's poses with the learned potential PET-MAD (70 atoms): 586 s on 16 vCPUs (Intel Xeon).", "a search for a step's saddles with the learned potential PET-MAD (71 atoms): 740 s on 16 vCPUs (AMD EPYC)."]}